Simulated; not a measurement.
{"property": "adsorption energy", "adsorbate": "P(OEt)3", "adsorbate_name": "triethoxyphosphine", "adsorbate_formula": "C6H15O3P", "surface": "bare Cu(111)", "series": ["Adsorption of compounds of P on bare Cu(111), changing the ligands", "Adsorption of the compounds M(OEt)3 on bare Cu(111), changing the central atom M", "Adsorption of P(OEt)3 on the metals, nitrides and oxides that meet in selective deposition, changing the surface"], "definition": "The energy of the slab with one adsorbate, less those of the relaxed clean slab and the free adsorbate, so that a negative one means binding. It has no zero-point, thermal or spin–orbit term.", "method": "Plane-wave PAW DFT, with a dipole correction and Gaussian smearing of 0.2 eV, extrapolated to none. r²SCAN+rVV10 relaxed the slabs at a cutoff of 570 eV with a shifted 2×2 mesh, and their energies are single points with a shifted 3×3 mesh. rev-vdW-DF2 and vdW-DF2 each relaxed the lowest structure and its references again, with no search of its own (so a looser form may be lower in it) and with the slab scaled to its own lattice, at 510 eV (570 for vdW-DF2). The free adsorbate is in a box, at Γ with 0.01 eV of smearing, relaxed from a conformer that the learned potential OrbMol chose. The DFT code's cutoffs are the middle of a smooth edge, and its single points have its search for lower electronic states. The slab's runs have no spin.", "slab": "The slab was cut from the bulk crystal, with 4 atomic layers. The lowest 2 are held at the bulk's places. Its pattern was then repeated in a wider cell. Its cell has 108 Cu, and one adsorbate on one side, which is 0.67 per nm².", "search": "The learned potential PET-MAD with D3 and another learned potential proposed poses from 240 starts and 48 further moves. DFT took a few steps in 7 trials, and went on to relax 3. The search was for the whole molecule, and didn't look for its reactions, whose products may lie much lower. Starts were put in contact, so a barrier may lie between the gas and a structure here.", "known_errors": "Against 16 measured energies of NH₃ and small organic molecules on Cu, Ag, Au and Pt, r²SCAN+rVV10 failed our check. It missed them by 0.22 eV on average (31% of their mean), always binding too strongly, and changes between like cases by 0.22 eV (42%). The other methods' errors in the energies were 11% in rev-vdW-DF2, 34% in vdW-DF2 and 55% in RPBE (4 cases). None of those adsorbates had P. Against the RPA on its own structures, on Cu, Ru, Mo and TiN, r²SCAN+rVV10 bound molecules more strongly by 0.42 eV on average (44%, in 38 cases), and atoms and radicals by 0.45 eV (12%, in 17). rev-vdW-DF2 did so by 21% and 13%. In 70 random cases, two searches that were at least as thorough as this one differed by over 0.05 eV in five (by up to 1.2 eV, or about 50%), and in a sixth only one of them found a minimum with the molecule whole. So a lower structure is missed in a few per cent or more. In 25 cases, 1.3 to 2 times the area moved the energy by 0.02 eV on average (1%), and 0.19 at most. On ten metallic faces two more held layers moved CO's and O's energies by 0.06 eV on average (2%), and by 0.13 at most.", "adsorption_energy_eV": {"r²SCAN+rVV10": -2.16, "rev-vdW-DF2": -1.68, "vdW-DF2": -1.08}, "agreement": "The 3 functionals agree on the sign. They span 1.08 eV, or 50% of r²SCAN+rVV10's value.", "log10_of_the_desorption_rate_per_s": {"about": "Only an estimate, which takes the binding energy for the barrier. Its prefactor of 1e16 per second is assumed, and could be off by two or three powers of ten. Each 0.1 eV of error in the energy is about another, and r²SCAN+rVV10 mostly binds too strongly, so the true rate is probably higher, and may lie outside the range. A reaction may come first.", "150 °C": {"r²SCAN+rVV10": -10, "range_over_the_functionals": [-10, 3]}, "300 °C": {"r²SCAN+rVV10": -3, "range_over_the_functionals": [-3, 7]}}, "in_r²SCAN+rVV10": {"geometry": {"about": "A bond here is a distance within 0.4 Å of the sum of two covalent radii, or 0.3 Å with H.", "binding": "Its P is bonded to 1 Cu of the surface; 1 of its O is bonded to 1 Cu of the surface.", "bonds_to_the_surface": {"adsorbate P (which had bonds to 3 O) to surface Cu": {"ang": [2.2], "bond_index_ICOBI": [0.36]}, "adsorbate O (which had bonds to 1 C and 1 P) to surface Cu": {"ang": [2.37], "bond_index_ICOBI": [0.06]}}, "height_of_its_lowest_P_over_the_outermost_Cu_ang": 2.24, "its_most_changed_bonds_free_and_adsorbed_ang": {"P–O": [[1.646, 1.604], [1.631, 1.6], [1.61, 1.611]], "C–O": [[1.447, 1.463], [1.436, 1.447], [1.436, 1.445]]}, "largest_move_in_the_slab_but_for_H_ang": {"Cu": 0.13}, "shortest_distance_to_its_periodic_images_ang": 4.91}, "parts_of_the_energy_eV": {"straining_the_slab": 0.06, "straining_the_adsorbate": 0.11, "between_its_periodic_images_without_the_slab": 0.0, "joining_the_two_in_those_shapes": -2.33}, "rVV10's_term_within_the_whole_eV": -0.78, "bader_charges_e": {"net_on_the_adsorbate's_atoms": 0.1, "at_its_closest_bonds_before_and_after": {"adsorbate P (which had bonds to 3 O)": [2.33, 2.47], "adsorbate O (which had bonds to 1 C and 1 P)": [-1.36, -1.37], "surface Cu": [-0.03, 0.01]}}, "dipole_of_the_free_adsorbate_debye": 1.61, "work_function_clean_and_covered_eV": [4.94, 3.8], "d_band_centre_of_the_clean_site_from_the_fermi_level_eV": {"Cu": -2.6}, "other_relaxed_structures": [{"binding": "Its P is bonded to 1 Cu of the surface.", "closest_bonds": ["adsorbate P (which had bonds to 3 O) to surface Cu, 2.20 Å"], "energy_from_the_same_zero_eV": -2.14}], "structure": {"about": "In Å, from the slab's nearest atom, with z along the outward normal.", "cell_ang": [[13.081, 0.0, 0.0], [-6.541, 11.329, 0.0], [0.0, 0.0, 30.0]], "adsorbate": ["P -0.58 0.11 2.12", "C 1.03 2.83 3.38", "C 1.52 1.42 3.15", "O 0.46 0.45 3.29", "H 0.56 2.93 4.36", "H 0.30 3.12 2.61", "H 1.86 3.53 3.31", "H 2.27 1.13 3.89", "H 1.98 1.32 2.15", "C -1.57 -3.42 3.44", "C -0.58 -2.35 3.10", "O -1.30 -1.13 2.82", "H -2.16 -3.15 4.32", "H -2.26 -3.59 2.61", "H -1.05 -4.36 3.64", "H 0.12 -2.15 3.92", "H 0.01 -2.63 2.21", "C -3.20 2.70 3.42", "C -2.63 1.31 3.40", "O -1.76 1.19 2.23", "H -3.86 2.82 4.28", "H -3.79 2.89 2.52", "H -2.41 3.45 3.48", "H -3.41 0.54 3.30", "H -2.03 1.09 4.29"], "nearest_atoms_of_the_slab": ["Cu 0.00 0.00 0.00", "Cu 2.18 1.28 -0.14", "Cu -0.01 -2.54 -0.15", "Cu -2.24 1.29 -0.08", "Cu -4.41 2.54 -0.13", "Cu -2.21 -3.78 -0.14", "Cu -0.01 2.56 -0.15", "Cu -2.22 -1.27 -0.14", "Cu -2.21 3.81 -0.14", "Cu -0.02 -5.03 -0.13", "Cu -0.02 5.06 -0.12", "Cu 2.17 3.80 -0.13", "Cu 2.17 -3.78 -0.12", "Cu 2.18 -1.27 -0.13", "Cu -4.39 5.05 -0.12", "Cu 4.34 2.53 -0.12", "Cu 4.34 0.01 -0.12", "Cu -4.41 0.01 -0.13", "Cu -4.39 -2.51 -0.12", "Cu -4.38 -5.02 -0.12", "Cu -2.20 -6.28 -0.12"]}}, "as_the_other_functionals_relaxed_it": {"rev-vdW-DF2": {"lattice_longer_by_percent": 1.3, "binding": "Its P is bonded to 1 Cu of the surface.", "bond_from_its_P_to_Cu_ang": 2.24}, "vdW-DF2": {"lattice_longer_by_percent": 5.4, "binding": "Its P is bonded to 1 Cu of the surface.", "bond_from_its_P_to_Cu_ang": 2.37}}, "orbital_levels_from_the_vacuum_eV": {"about": "An empty level within 1.2 eV of the vacuum is left out.", "r²SCAN+rVV10": {"free_adsorbate": {"highest_filled": -5.75}}}, "runs_below": "They are those on the slab with its adsorbate, and any that ran out of memory. The references' had like inputs, and are left out with their warnings. The first steps were stopped after six on purpose, which the DFT code can call a failure.", "run_times": ["relaxations with a learned potential, and not DFT (133 atoms): 45 s on one shared H100.", "search for poses with the learned potential PET-MAD-S 1.6.0 and D3 (133 atoms): 1,488 s on 16 vCPUs (AMD EPYC).", "r²SCAN+rVV10 first steps from several poses in the DFT code, 2 runs (133 atoms): 2,551 to 3,041 s each on 8 vCPUs (AMD EPYC).", "r²SCAN+rVV10 relaxation, 3 runs (133 atoms): 1,691 to 3,192 s each on 8 vCPUs (AMD EPYC).", "r²SCAN+rVV10 single point, 3 runs (133 atoms): 618 to 1,166 s each on 16 vCPUs (AMD EPYC).", "rev-vdW-DF2 relaxation (133 atoms): 1,478 s on 8 vCPUs (Intel Xeon).", "rev-vdW-DF2 single point (133 atoms): 120 s on 16 vCPUs (AMD EPYC).", "run in the DFT code that needed more memory: 131 s on 8 vCPUs (AMD EPYC).", "vdW-DF2 relaxation (133 atoms): 862 s on 16 vCPUs (AMD EPYC).", "vdW-DF2 single point (133 atoms): 129 s on 32 vCPUs (AMD EPYC)."]}